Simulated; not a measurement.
{"formula": "CaNiO3", "space_group": "P6_3/mmc", "property": "dielectric response", "method": {"name": "r²SCAN+U (U = 2.4 eV on Ni) perturbation theory, at 0 K", "program": "dft", "known_error": "In our tests against measurements, in r²SCAN without a U, electronic permittivities over 5, in transition metals' compounds, were typically 16% too high (12 crystals)."}, "notes": ["The indices and the reflectance, at normal incidence, hold well below the gap and above the vibrations, and the polarisability is by Clausius and Mossotti's relation. A single permittivity is a mean over directions, and the single index and the reflectance follow from the mean electronic permittivity. The principal indices are listed lowest first, and the birefringence is their spread.", "Tensors have x along a and y in the plane of a and b, and a Born tensor is that of the atom at its site's listed position, with a row for each direction of the field.", "The listed frequencies are harmonic, at Γ and transverse, with each degenerate set given once, and a negative one is imaginary. Stability away from Γ wasn't calculated.", "The remaining notes are on the crystal's structure and ground state.", "In a compound of low-spin Fe, Co or Ni without moments, the gap in r²SCAN+U can be too wide as well as too narrow."], "structure": {"cell": {"a": 5.165, "c": 4.72}, "sites": [["Ca", "2c", "1/3", "2/3", 0.25], ["Ni", "2a", 0, 0, 0], ["O", "6h", 0.8406, 0.6812, 0.25]], "relaxed_in": "r²SCAN+U (U = 2.4 eV on Ni)", "starting_structure": "a calculated one from the Alexandria database"}, "values": {"static_permittivity": null, "electronic_permittivity": 6.11, "ionic_permittivity": null, "refractive_index": 2.47, "principal_refractive_indices": [2.235, 2.235, 2.89], "birefringence": 0.655, "reflectance_below_the_gap": 0.18, "electronic_polarisability_Å3_per_formula_unit": 8.2, "static_permittivity_tensor": null, "electronic_permittivity_tensor": [[5.0, 0, 0], [0, 5.0, 0], [0, 0, 8.35]], "born_charges_e": [{"site": "Ca", "mean": 2.88, "tensor": [[2.95, 0, 0], [0, 2.95, 0], [0, 0, 2.74]]}, {"site": "Ni", "mean": 2.43, "tensor": [[1.13, 0, 0], [0, 1.13, 0], [0, 0, 5.03]]}, {"site": "O", "mean": -1.77, "tensor": [[-0.79, 0, 0], [0, -1.93, 0], [0, 0, -2.59]]}], "infrared_active_frequencies_cm-1": [-104, 149, 429, 495, 648], "permittivity_that_each_adds": null, "other_optical_frequencies_cm-1": [-113, 85, 174, 280, 281, 332, 445, 470, 517, 556, 573, 685, 711], "highest_polar_longitudinal_frequency_cm-1": 696}, "ground_state": {"method": "r²SCAN+U", "program": "dft", "energy_above_hull_meV_per_atom": 82, "magnetic_order": "none"}, "notes_on_the_results": {"notes": ["The static permittivity is too unsure to count as a result. A vibration at Γ is imaginary, at 113i cm⁻¹, so in r²SCAN+U the crystal would distort, unless zero-point motion or heat holds it. The ions' response holds only at a minimum. Moving the atoms along the vibration at 113i cm⁻¹ would lower the space group to P6_3/m. From the electrons and the real vibrations alone, the static permittivity would be 19.1 in the plane of a and b and 14.0 along c, with a mean of 17.4. That leaves out a polar vibration that came out imaginary or at zero, so a real crystal's value may be far higher for a field along that vibration's dipole.", "The lowest optical vibration's kinetic energy is 100% O, and the highest one's 64% O and 36% Ni.", "The structure's symmetry forbids piezoelectricity.", "The remaining notes are on the crystal's structure and ground state.", "Another structure of this formula, one from our own calculations in space group P6_322, lies 71 meV per atom below the crystal."]}, "run_times": {"this_property": ["r²SCAN+U DFPT Γ-point phonons, permittivity and Born charges with their ground state (10 atoms, 162 k-points, further k-points of its own for the field's response): 25 s on 16 vCPUs (AMD EPYC)."]}}